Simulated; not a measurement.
{"formula": "Na4FeO3", "space_group": "Cc", "property": "effective masses", "method": {"name": "r²SCAN+U without spin–orbit coupling or phonons, as the bare bands' conductivity masses, averaged over each edge's carriers at 300 K", "program": "The DFT code and BoltzTraP2 26.3.1"}, "notes": ["A carrier's mass is the harmonic mean over directions.", "The distance to the next band is the least at one k-point, among the states within 0.1 eV of the edge.", "The masses are averaged over magnetic domains.", "The moments are held in their order, which a real crystal may have lost at 300 K. Another order, even of nearly the same energy, can halve or double a heavy mass.", "Values are capped at 50 mₑ. A heavier mass is only rough, and the interpolation's noise can make it far too light.", "These masses can depend strongly on the U, and with the same U two codes differed by a quarter in one of our tests. Real carriers in such a crystal may hop as small polarons, which are left out.", "The remaining notes are on the crystal's structure and ground state.", "In our tests on oxides, the gap in r²SCAN with a U missed measured ones by 0.5 eV on average, and was about as often too wide as too narrow.", "r²SCAN+U can choose the wrong magnetic order, or give one to a crystal that really has none."], "caution": "Some of these results are doubtful; see the notes after them.", "structure": {"cell": {"a": 10.924, "b": 5.774, "c": 8.154, "beta": 113.62}, "sites": [["Na", "4a", 0, 0.1558, 0], ["Na", "4a", 0.0754, 0.2884, 0.6844], ["Na", "4a", 0.174, 0.1604, 0.4002], ["Na", "4a", 0.2698, 0.3377, 0.086], ["Fe", "4a", 0.4032, 0.148, 0.7851], ["O", "4a", 0.0673, 0.4989, 0.9254], ["O", "4a", 0.2331, 0.0105, 0.6881], ["O", "4a", 0.4468, 0.4499, 0.7367]], "relaxed_in": "r²SCAN+U (U = 2.5 eV on Fe)", "starting_structure": "a calculated one from the Materials Project"}, "values": {"electron_mass_mₑ": 0.65, "electron_masses_by_direction_mₑ": {"at 7° from the normal to the bc plane": 0.57, "along b": 0.64, "at 7° from c": 0.75}, "electron_density_of_states_mass_mₑ": 0.64, "effective_density_of_conduction_states_at_300_K_per_cm3": 1.3e+19, "distance_to_the_next_conduction_band_of_its_spin_eV": 1.2, "hole_mass_mₑ": "over 50", "hole_masses_by_direction_mₑ": {"at 6° from the normal to the bc plane": 39, "along b": "over 50", "at 6° from c": "over 50"}, "hole_density_of_states_mass_mₑ": 17, "effective_density_of_valence_states_at_300_K_per_cm3": 1.8e+21, "distance_to_the_next_valence_band_of_its_spin_eV": 0.02}, "ground_state": {"method": "r²SCAN+U", "program": "dft", "energy_above_hull_meV_per_atom": 0, "magnetic_order": "antiferromagnetic"}, "notes_on_the_results": {"notes": ["Holes: 39.2 mₑ at 6° from the normal to the bc plane, 51 along b and 170 at 6° from c, with a harmonic mean of 59. Their density-of-states mass, with all bands and valleys, is 17.5 mₑ. At the edge's own wavevector, the next band of its spin lies 0.09 eV lower. Among the states within 0.1 eV of the edge, that vertical distance falls to about 0.02 eV.", "The magnetic cell is twice as large as the crystal's primitive cell. That folds the bands, so the next band can be the same one, brought from another wavevector.", "The remaining notes are on the crystal's structure and ground state.", "The lowest calculated mixture of competing phases rests on the fitted energy of Fe, with which that metal's compounds are usually off by 0.1 eV for each of its atoms, and seldom by over 0.3. Alloys and other metal-rich compounds of Fe are left out in r²SCAN+U, and one of them might lower the mixture."], "on_the_method": {"known_error": "We have no test on magnets or on bands as narrow as its holes', whose masses depend strongly on the functional and the U, and whose real carriers often hop as small polarons."}}, "run_times": {"this_property": ["r²SCAN+U single point with band energies, 5 runs (32 atoms, 120 k-points, spin-polarised): from 2.4 min (bands at 62 k-points) to 5.5 min (bands at 257 k-points) on 16 vCPUs (AMD EPYC), summing to 21 min.", "BoltzTraP2, band interpolation and Boltzmann transport (32 atoms, 14 bands, 504 irreducible k-points): 7 s on 4 vCPUs (AMD EPYC).", "Together these used 5.5 vCPU-hours."]}}